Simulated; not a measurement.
{"formula": "MgMn2(BO3)2", "space_group": "R-3", "property": "magnetocrystalline anisotropy and orbital moments", "method": {"name": "r²SCAN with spin–orbit coupling, in the projected form, by second variation", "program": "dft", "known_error": "On insulators with first-row d³ or high-spin d⁵ ions in our tests, it missed the measured anisotropy by up to 0.35 meV per magnetic atom. On eight of those in the DFT code, second variation missed by up to 0.13 meV, which was half of that crystal's measured value, and gave the wrong sign for one with a tiny anisotropy. r²SCAN has no unique form for spins that can tilt. On 60 random magnets with small cells, in the DFT code but with older PAW data and coarser k-meshes, the spin–orbit part in its multicollinear form, which we trust less, differed from the projected form's by a median of 21%, and had the other sign for 6. In the projected form, second variation came within 10% of self-consistent runs for 56 of the 58 of those that had both."}, "notes": ["Spin–orbit coupling is added to the collinear state by second variation. In r²SCAN the spin moments within atomic spheres are Mn ±4.11 μB. This calculation leaves out the U, so its moments and gap differ from the ground state's. Without spin–orbit coupling, and on a rough k-mesh, the gap is about 3.5 eV.", "The anisotropy is for 0 K, and includes the dipolar energy.", "The remaining notes are on the crystal's structure and ground state.", "In our tests on oxides of divalent Mn or Ni, the gap in r²SCAN with a U was mostly too narrow, by up to 1.8 eV.", "r²SCAN+U can choose the wrong magnetic order, or give one to a crystal that really has none."], "caution": "Some of these results are doubtful; see the notes after them.", "values": {"anisotropy_constant_MJ_per_m3": 0.19, "anisotropy_energy_meV_per_magnetic_atom": 0.065, "easy_axis": "c", "direction_is_clear_of_the_known_error": false}, "structure": {"cell": {"a": 4.861, "c": 15.802}, "sites": [["Mg", "3a", 0, 0, 0], ["Mn", "6c", 0, 0, 0.1933], ["B", "6c", 0, 0, 0.4146], ["O", "18f", 0.0303, 0.4054, 0.2499]], "relaxed_in": "r²SCAN+U (U = 1.7 eV on Mn)", "starting_structure": "a calculated one from the Alexandria database"}, "ground_state": {"method": "r²SCAN+U", "program": "dft", "energy_above_hull_meV_per_atom": 8, "magnetic_order": "antiferromagnetic"}, "notes_on_the_results": {"notes": ["In the calculated order, spins are opposed in all of the Mn–Mn pairs at 2.93 Å. The real crystal's pattern can be another.", "The easy axis comes out as c. Spins at right angles to it, along a, cost 0.065 meV per magnetic atom more, so K = 0.194 MJ/m³. In our tests on insulators semilocal functionals have missed by as much as this K, so which direction is easiest is in some doubt.", "In meV per magnetic atom, the energy along a less that along c is made of +0.020 from spin–orbit coupling in second variation and +0.045 from the dipolar fields between the atoms (without a sample's shape). Half the change in each element's spin–orbit energy is Mg +0.000, Mn +0.020, B +0.000, O +0.000. That splits what two elements cause together equally between them, and would add up to the first part if second order were exact.", "Orbital moments projected on orthogonalised (Löwdin) atomic orbitals are all under 0.002 μB.", "The dipolar part is summed over the spin density of the run without spin–orbit coupling. It leaves out each atom's field on itself, taking an atom to be all the points that lie nearest to it. With touching spheres as the atoms, it would be +0.049 meV per magnetic atom, in place of +0.045.", "In its projected form, r²SCAN sees the spin density only along the direction that is being tested, so a tilt of the spins away from that direction has no exchange field.", "The finest k-mesh has 784 points, with a smearing of 0.05 eV. The directions are compared by their free energies at that smearing. The PAW data and the cutoff, of 594 eV, are the defaults of the DFT code.", "The remaining notes are on the crystal's structure and ground state.", "The crystal's relaxation moved far from the starting structure.", "The crystal's relaxation began in space group P-1 with 11 atoms in the primitive cell, and ended within 0.03 Å of the higher symmetry of space group R-3."]}, "run_times": {"this_property": ["r²SCAN single point (11 atoms, 98 k-points, spin-polarised): 29 s on 4 vCPUs (Intel Xeon).", "NumPy and SciPy, dipolar sum over the spin density: 12 s on 4 vCPUs (Intel Xeon).", "r²SCAN single point with force-theorem magnetic anisotropy, continued from the converged state, 2 runs (11 atoms, 98 k-points, spin-polarised): 58 s and 3.8 min (784-point k-mesh for the non-self-consistent bands) on 4 vCPUs (Intel Xeon).", "Together these used 22 vCPU-minutes."]}}